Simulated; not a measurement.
{"formula": "LaAlO3", "space_group": "R-3c", "property": "point defect", "of": {"defect": "interstitial H"}, "method": {"name": "r²SCAN supercell at one k-point, searched from several starting structures in PBEsol, corrected for its size, and set against HSE06's band edges, with the energies of the states that are stable or nearly so from a larger supercell of 200 atoms", "program": "VASP 6.6.1, with our DFT code for the band edges and the permittivity, and pydefect 0.10.1 for the correction", "known_error": "Hydrogen's levels were 0.07 eV from measured ones on average in eight semiconductors, though in wide gaps it came out deep where a shallow state is also seen; formation energies were 0.5 eV off for Schottky and Frenkel pairs, nearly all in halides, and a like calculation of neutral oxygen vacancies was 0.8 eV off; those tests had no larger supercell."}, "notes": ["Charges from +1 to −1 were calculated, in a supercell of 80 atoms whose images lie 10.7 Å apart. There, at one mean-value k-point, away from Γ, VASP relaxed eleven defect structures with PBEsol, and then, with r²SCAN, the best at each charge that the defect held. A relaxation stops, often at its first step in the second functional, once it is predicted to gain under 4 meV more in the first or 8 meV in the second, and that gain is counted. One that runs out of steps may have up to 50 meV left. The size correction (after Kumagai and Oba) uses a static permittivity of 26 to 29 by axis.", "Only its likeliest places were calculated, so a lower one may have been missed. Only the nearest neighbours are listed, so longer bonds may be left out. HSE06 often makes so wide a gap too narrow, by a few tenths of an eV or, in the widest, by over 2 eV, so levels may lie further from one edge or both than is given, and one just inside the true gap may be missed. The edges' error also passes into the formation energies of charged states, and of those with a shallow or localised carrier.", "The remaining notes are on the crystal's structure and ground state.", "The gap in r²SCAN is typically 20 to 30% too narrow, by our tests."], "caution": "Some of these results are doubtful; see the notes after them.", "structure": {"cell": {"a": 5.368, "c": 13.11}, "sites": [["La", "6a", 0, 0, 0.25], ["Al", "6b", 0, 0, 0], ["O", "18e", 0.4704, 0, 0.25]], "relaxed_in": "r²SCAN", "starting_structure": "a measured one from the Crystallography Open Database"}, "values": {"host_band_gap_eV": 5.31, "stable_charges": [1, -1], "further_charges_may_be_stable": true, "transition_levels": [{"charges": "+1/-1", "above_valence_band_eV": 4.2, "below_conduction_band_eV": 1.12}], "formation_energy_with_fermi_level_at_valence_band_top_eV": {"+1": -0.81, "-1": 7.58}, "formation_energy_with_fermi_level_in_mid_gap_eV": 1.84, "growth_for_these_energies": {"favours_the_defect": "most", "chemical_potentials_from_elements_at_0_K_eV": {"H": -0.71}, "in_equilibrium_with": ["H₂ gas at 1000 K and 1 bar"]}}, "ground_state": {"method": "r²SCAN", "program": "our DFT code", "energy_above_hull_meV_per_atom": 0, "magnetic_order": "none"}, "notes_on_the_results": {"notes": ["Aligned by the mean electrostatic potential, HSE06's valence-band top lies 0.78 eV below r²SCAN's, and its conduction-band bottom 0.15 eV above r²SCAN's, whose gap is 4.38 eV with the supercell's settings. Unless it is said below, a deep level stays put while those edges move, so its depth changes by that edge's shift.", "With r²SCAN, VASP also relaxed the states that are stable or nearly so in a larger supercell, of 200 atoms whose images lie 14.2 Å apart, and corrected them likewise. That changed their energies by 0.00 eV at +1 and −0.03 eV at −1. The results include those changes, while the structures and any other state's energy are the first cell's. Counting from the valence-band top, the first cell alone gave (+1/−1) unsettled at 4.21 eV.", "The level (+1/−1) is where those two charges cross, but the charge 0 may be stable between them, since the search for a trapped electron found only one that has at most a quarter of its orbital on any one atom, and whose depth this method can't give. Such a carrier can still be a small polaron that one atom shares with its neighbours. By r²SCAN or r²SCAN+rVV10, with the self-interaction taken out, most that we examined had over two thirds of their orbital on seven atoms. The charge of −1 may not be stable at all, since the state at a charge of 0 may lie lower.", "At a charge of +1, it has 1 O at 0.99 Å. At a charge of −1, it has 2 La at 1.94 Å and 4 O at 2.05 to 2.12 Å.", "Much of the conduction-band bottom lies on La, whose 4f levels r²SCAN misplaces, so the defect's levels are less sure than usual.", "These further numbers aren't settled. A state at a charge of 0 isn't counted, since a carrier might trap itself more deeply. If it is counted, then by r²SCAN's own states, at +1, 0 and −1, the metastable (+1/0) lies 0.22 eV below the conduction-band bottom. At a charge of 0 the search for a trapped electron found one that is bound by 0.77 eV, but only 25% of it lies on its leading atom. The distortion that traps the electron costs 2.67 eV, so that its light would peak at 1.88 eV.", "H₂ is taken as no richer than at 1000 K and 1 bar, and all else is at 0 K. Steam and hydrogen's other gaseous compounds are counted only as solids at 0 K, so in a crystal that hydrogen reduces easily the true formation energy is higher. With the Fermi level less than 0.81 eV above the valence-band top its energy is below zero, so it would form until it had pushed the Fermi level back."]}, "run_times": {"this_property": ["Our DFT code, r²SCAN single point (10 atoms, 108 k-points): 4 s on 4 vCPUs (AMD EPYC).", "Our DFT code, HSE06 single point with band energies (10 atoms, 4×4×4 k-mesh, bands at 1 k-point): 13 s on 16 vCPUs (AMD EPYC).", "Our DFT code, r²SCAN single point with band energies (10 atoms, 6×6×6 k-mesh, bands at 4 k-points): 5 s on 4 vCPUs (AMD EPYC).", "Our DFT code, r²SCAN DFPT Γ-point phonons, permittivity and Born charges with their ground state (10 atoms, 108 k-points, further k-points of its own for the field's response): 20 s on 16 vCPUs (Intel Xeon).", "pydefect, finite-size charge corrections, 17 runs: 2 to 4 s each on 4 vCPUs, summing to 51 s.", "Its runs, timed or not, include those on the perfect crystal, and any on an element, but not those behind its hull of competing phases."]}}